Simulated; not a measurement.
{"material": "PdSb₂ on c-BN(110)", "family": "contacts to nitride semiconductors", "design": {"semiconductor": "c-BN", "face": "(110)", "contact": "PdSb2"}, "name": "PdSb₂ on c-BN(110)", "semiconductor": "c-BN", "semiconductor_face": "(110)", "contact": "PdSb2", "contact_structure": "relaxed from COD 9012347", "contact_space_group": "Pa-3", "spin": "none, so any magnetic order is left out", "terminating_element": null, "segregated_element": null, "method": "Periodic cells of alternating semiconductor and contact, each with two interfaces and its own orientation of the contact, which takes the strain. The learned potential PET-MAD chose each cell's endings and arrangement. Our DFT code then relaxed all but the semiconductor's middle in r²SCAN (PAW, 480 eV). A barrier joins r²SCAN's Fermi level to the bulk's HSE06 band edges through the electrostatic potential in that middle, with spin–orbit coupling in the valence edge. It and the interface energy are means of the cell's two interfaces. The interface energy is against the bulk semiconductor and the strained contact, whose strain energy is the learned potential's, at the chemical potentials given, which are in the middle of any range that is left free, and against the pure element for any added atoms. That with no reservoir has each cell at the potentials that favour it least, of those that the two crystals allow. A relaxation has settled once its forces are under 0.12 eV/Å and the next step promises under 0.03 eV, or once they are under 0.35 eV/Å and two steps have gained under 0.03 eV.", "check_against_measurements": {"summary": "This method failed its comparison with measurements on such contacts. Against published electron barriers of 13 contacts on GaN and AlN, it was 1.16 eV off (root mean square), though studies of n-type and p-type layers differ by more than that among themselves. Within one study, the difference between two contacts was 1.00 eV off, which is worse than the 0.42 eV of predicting none. AlGaN₂, BN, most compounds and interface energies are unchecked. That comparison came before the search was made to favour stoichiometric faces, and a rerun of most of its cases was still worse than predicting none. The calculated gaps of GaN and AlN are 3.15 and 5.61 eV, against a measured 3.43 (Liu et al., MRS Proceedings) and 6.02 (Physical Review B 82, 075208, 2010). So these values are this method's, and aren't known to be a real contact's.", "properties": {}}, "notes": ["with one cell, the barrier is that of the arrangement found, and another search could give a different one", "every interface is clean and at 0 K; the search lets the outer 3 to 4 Å of each crystal mix, which for a reactive metal can take up most or all of the contact, as that may be only 11 Å thick", "the search is short and can miss the lowest arrangement, and the barriers have no image lowering or band bending", "the k-mesh is shifted to leave out the zone's centre, so states at a band's very edge aren't sampled; a negative barrier means that the Fermi level lies in the band, and its size is rough", "VASP supplied the band edges' small steps from the k-mesh to the true extrema, and the spin–orbit shift", "in choosing the cells, any more or less N than a stoichiometric face has was priced at whichever end of the semiconductor's range of chemical potentials favours it least"], "electron_barrier_eV": 2.45, "hole_barrier_eV": 3.34, "hse06_band_gap_eV": 5.78, "interface_energy_J_per_m2": 3.66, "interface_energy_with_no_reservoir_J_per_m2": 3.77, "values_are": "means over the cells", "cells_without_a_result": 0, "barrier_standard_error_eV": 0.27, "barrier_standard_error_is": "from the 0.27 eV by which such a contact's cells usually scatter", "chemical_potentials_against_the_elements_eV": {"B": -1.32, "N": -1.32, "Pd": -0.52, "Sb": -0.26}, "cells": [{"contact_face": "(110)", "contact_strains_percent": [-4.1, -4.1], "area_angstrom2": 55.4, "formula": "B90N90Pd12Sb21", "electron_barrier_eV": 2.45, "hole_barrier_eV": 3.34, "interface_energy_J_per_m2": 3.66, "k_mesh": [4, 4, 1], "largest_force_eV_per_angstrom": 0.082, "relaxation_settled": true, "thickest_mixed_layer_angstrom": 0.0, "contact_atoms": 33, "contact_atoms_over_3.6_angstrom_from_the_semiconductors": 26, "structure_from_the_learned_potential": {"lattice_angstrom": [[5.11, 3.613, 0.0], [-5.11, 7.227, 0.0], [0.584, 1.152, 34.239]], "species": ["Sb", "Sb", "Pd", "Pd", "Pd", "Pd", "Sb", "Sb", "Sb", "N", "N", "N", "N", "N", "N", "B", "B", "B", "B", "B", "B", "N", "B", "N", "B", "B", "N", "B", "N", "N", "B", "B", "N", "N", "N", "N", "N", "N", "N", "B", "B", "B", "B", "B", "B", "N", "B", "N", "B", "N", "N", "N", "B", "B", "B", "N", "B", "N", "N", "N", "N", "N", "N", "B", "B", "B", "B", "B", "B", "N", "N", "N", "N", "N", "N", "B", "B", "B", "B", "B", "B", "N", "N", "N", "N", "N", "N", "B", "B", "B", "B", "B", "B", "N", "N", "N", "N", "N", "N", "B", "B", "B", "B", "B", "B", "N", "N", "N", "N", "N", "N", "B", "B", "B", "B", "B", "B", "N", "N", "N", "N", "N", "N", "B", "B", "B", "B", "B", "B", "N", "N", "B", "N", "N", "B", "B", "N", "N", "B", "B", "B", "N", "B", "B", "N", "N", "N", "B", "N", "B", "N", "B", "B", "B", "B", "B", "B", "B", "N", "N", "N", "B", "N", "N", "N", "B", "B", "B", "N", "B", "B", "N", "N", "N", "N", "B", "N", "B", "B", "B", "B", "B", "N", "N", "N", "N", "B", "N", "N", "Pd", "Sb", "Pd", "Sb", "Sb", "Sb", "Sb", "Pd", "Pd", "Sb", "Sb", "Sb", "Sb", "Pd", "Pd", "Sb", "Sb", "Sb", "Sb", "Pd", "Pd", "Sb", "Sb", "Sb"], "cartesian_positions_angstrom": [[1.077, 2.304, -13.684], [0.977, 2.067, -10.788], [2.918, 4.063, -12.878], [0.943, 8.14, -12.742], [-2.025, 8.416, -12.132], [-0.173, 4.293, -12.388], [-0.231, 10.195, -11.359], [-2.2, 5.822, -11.288], [1.648, 5.807, -11.21], [1.273, 8.06, -8.3], [1.275, 4.454, -8.299], [-1.275, 4.44, -8.29], [-1.284, 8.058, -8.304], [3.822, 4.445, -8.293], [-3.842, 8.04, -8.304], [-0.023, 0.151, -8.075], [-0.005, 7.409, -8.074], [-2.549, 7.389, -8.077], [-0.002, 3.78, -8.082], [2.548, 3.786, -8.065], [-2.558, 3.79, -8.078], [0.0, 6.295, -7.056], [-3.837, 5.407, -7.051], [2.551, 6.3, -7.053], [1.27, 1.792, -7.05], [-1.285, 9.013, -7.05], [-2.559, 6.286, -7.057], [-1.276, 5.41, -7.05], [-0.009, 9.894, -7.05], [0.001, 2.675, -7.056], [-1.284, 1.804, -7.048], [1.277, 5.418, -7.046], [2.546, 2.666, -7.058], [1.275, 4.51, -5.744], [1.272, 0.897, -5.748], [1.27, 8.127, -5.744], [-1.28, 4.512, -5.741], [3.824, 4.51, -5.747], [-1.288, 8.119, -5.743], [-0.008, -0.003, -5.719], [-0.005, 7.227, -5.715], [-0.004, 3.611, -5.716], [-2.562, 7.22, -5.72], [2.552, 3.607, -5.722], [-2.559, 3.619, -5.717], [2.552, 2.705, -4.474], [-1.277, 1.806, -4.464], [-0.005, 9.93, -4.473], [1.276, 1.804, -4.461], [-2.557, 6.316, -4.472], [-0.0, 2.705, -4.47], [2.554, 6.32, -4.475], [-1.277, 5.418, -4.46], [-1.282, 9.029, -4.464], [1.279, 5.419, -4.46], [-0.001, 6.316, -4.472], [-3.835, 5.418, -4.46], [1.278, 8.13, -3.194], [1.278, 0.903, -3.194], [3.832, 4.517, -3.194], [-1.278, 4.517, -3.194], [-1.278, 8.13, -3.194], [1.278, 4.517, -3.194], [-2.555, 7.227, -3.194], [2.555, 3.613, -3.194], [0.0, 3.613, -3.194], [0.0, 7.227, -3.194], [-5.11, 7.227, -3.194], [-2.555, 3.613, -3.194], [-2.555, 6.323, -1.916], [2.555, 2.71, -1.916], [0.0, 2.71, -1.916], [0.0, 6.323, -1.916], [0.0, 9.936, -1.916], [2.555, 6.323, -1.916], [-1.278, 9.033, -1.916], [-1.278, 1.807, -1.916], [1.278, 5.42, -1.916], [-3.832, 5.42, -1.916], [1.278, 1.807, -1.916], [-1.278, 5.42, -1.916], [-1.278, 8.13, -0.639], [3.832, 4.517, -0.639], [1.278, 4.517, -0.639], [1.278, 8.13, -0.639], [1.278, 0.903, -0.639], [-1.278, 4.517, -0.639], [-5.11, 7.227, -0.639], [0.0, 3.613, -0.639], [-2.555, 3.613, -0.639], [-2.555, 7.227, -0.639], [2.555, 3.613, -0.639], [0.0, 7.227, -0.639], [0.0, 9.936, 0.639], [0.0, 2.71, 0.639], [2.555, 6.323, 0.639], [-2.555, 6.323, 0.639], [2.555, 2.71, 0.639], [0.0, 6.323, 0.639], [1.278, 1.807, 0.639], [1.278, 5.42, 0.639], [-1.278, 5.42, 0.639], [-1.278, 9.033, 0.639], [-1.278, 1.807, 0.639], [-3.832, 5.42, 0.639], [1.278, 0.903, 1.916], [1.278, 4.517, 1.916], [-1.278, 4.517, 1.916], [-1.278, 8.13, 1.916], [3.832, 4.517, 1.916], [1.278, 8.13, 1.916], [2.555, 3.613, 1.916], [-2.555, 3.613, 1.916], [0.0, 7.227, 1.916], [-5.11, 7.227, 1.916], [0.0, 3.613, 1.916], [-2.555, 7.227, 1.916], [2.555, 2.71, 3.194], [2.555, 6.323, 3.194], [0.0, 6.323, 3.194], [0.0, 9.936, 3.194], [0.0, 2.71, 3.194], [-2.555, 6.323, 3.194], [-1.278, 1.807, 3.194], [-1.278, 5.42, 3.194], [-3.832, 5.42, 3.194], [1.278, 1.807, 3.194], [1.278, 5.42, 3.194], [-1.278, 9.033, 3.194], [-1.278, 8.128, 4.466], [1.273, 8.126, 4.466], [-2.555, 7.229, 4.458], [1.279, 0.906, 4.469], [1.275, 4.507, 4.464], [-0.002, 7.225, 4.459], [-0.0, 0.009, 4.456], [-1.283, 4.514, 4.467], [3.83, 4.519, 4.473], [-2.558, 3.614, 4.458], [-0.006, 3.614, 4.459], [2.558, 3.615, 4.463], [-2.561, 6.316, 5.74], [-3.836, 5.416, 5.727], [-1.281, 9.034, 5.729], [-0.006, 6.313, 5.743], [-0.002, 9.932, 5.735], [2.551, 2.705, 5.746], [1.275, 1.806, 5.735], [-0.003, 2.708, 5.75], [-1.284, 5.414, 5.729], [2.548, 6.316, 5.746], [1.274, 5.409, 5.73], [-1.28, 1.804, 5.742], [-2.557, 7.226, 6.977], [-0.009, 7.231, 6.977], [-2.557, 3.615, 6.986], [0.0, -0.001, 6.981], [0.005, 3.609, 7.0], [-1.286, 8.127, 7.008], [1.277, 0.895, 7.014], [1.27, 8.125, 7.016], [2.557, 3.602, 7.016], [-1.276, 4.504, 7.013], [1.28, 4.506, 7.018], [3.835, 4.507, 7.032], [1.277, 5.418, 8.297], [-3.828, 5.425, 8.298], [-1.271, 5.407, 8.308], [-2.546, 6.284, 8.31], [1.283, 1.795, 8.311], [-1.286, 9.022, 8.319], [-0.0, 6.3, 8.315], [-0.002, 9.902, 8.318], [2.555, 6.292, 8.329], [2.552, 2.68, 8.33], [3.835, 5.405, 8.329], [0.005, 2.68, 8.34], [-0.011, 7.392, 9.335], [-2.54, 7.375, 9.333], [-2.542, 3.778, 9.342], [0.009, 0.154, 9.35], [-0.025, 3.772, 9.385], [1.254, 4.501, 9.536], [-3.816, 8.03, 9.555], [-1.275, 8.052, 9.56], [-1.287, 4.463, 9.571], [2.535, 3.648, 9.559], [1.281, 8.073, 9.562], [3.849, 4.458, 9.61], [-0.958, 1.964, 11.645], [1.729, 2.592, 11.63], [-3.671, 4.924, 11.805], [1.474, 5.511, 11.838], [-1.729, 6.638, 12.689], [-0.276, 10.307, 12.722], [-1.04, 3.07, 14.008], [-2.261, 8.994, 13.951], [0.13, 5.429, 14.201], [1.456, 7.743, 14.272], [-4.204, 7.618, 15.172], [2.154, 4.034, 15.191], [-0.976, 5.836, 16.584], [-3.591, 5.44, 16.621], [-1.085, 1.781, 16.432], [-1.102, 8.651, 16.447], [0.848, 3.094, 17.563], [2.126, 6.749, 17.815], [-3.432, 6.733, 19.005], [-2.21, 9.067, 18.812], [0.219, 5.324, 18.947], [4.179, 4.229, 18.904], [-1.731, 4.073, 20.345], [-0.344, 7.719, 20.356]]}, "structure_relaxed_in_r2scan": {"lattice_angstrom": [[5.11, 3.613, 0.0], [-5.11, 7.227, 0.0], [0.666, 1.195, 34.719]], "species": ["Sb", "Sb", "Pd", "Pd", "Pd", "Pd", "Sb", "Sb", "Sb", "N", "N", "N", "N", "N", "N", "B", "B", "B", "B", "B", "B", "N", "B", "N", "B", "B", "N", "B", "N", "N", "B", "B", "N", "N", "N", "N", "N", "N", "N", "B", "B", "B", "B", "B", "B", "N", "B", "N", "B", "N", "N", "N", "B", "B", "B", "N", "B", "N", "N", "N", "N", "N", "N", "B", "B", "B", "B", "B", "B", "N", "N", "N", "N", "N", "N", "B", "B", "B", "B", "B", "B", "N", "N", "N", "N", "N", "N", "B", "B", "B", "B", "B", "B", "N", "N", "N", "N", "N", "N", "B", "B", "B", "B", "B", "B", "N", "N", "N", "N", "N", "N", "B", "B", "B", "B", "B", "B", "N", "N", "N", "N", "N", "N", "B", "B", "B", "B", "B", "B", "N", "N", "B", "N", "N", "B", "B", "N", "N", "B", "B", "B", "N", "B", "B", "N", "N", "N", "B", "N", "B", "N", "B", "B", "B", "B", "B", "B", "B", "N", "N", "N", "B", "N", "N", "N", "B", "B", "B", "N", "B", "B", "N", "N", "N", "N", "B", "N", "B", "B", "B", "B", "B", "N", "N", "N", "N", "B", "N", "N", "Pd", "Sb", "Pd", "Sb", "Sb", "Sb", "Sb", "Pd", "Pd", "Sb", "Sb", "Sb", "Sb", "Pd", "Pd", "Sb", "Sb", "Sb", "Sb", "Pd", "Pd", "Sb", "Sb", "Sb"], "cartesian_positions_angstrom": [[0.45, 1.39, -13.548], [1.683, 2.924, -11.336], [2.925, 4.204, -13.37], [0.869, 8.113, -13.418], [-2.024, 8.558, -13.062], [-0.104, 4.056, -13.096], [-0.245, 9.982, -11.738], [-2.092, 5.868, -12.087], [1.261, 5.934, -11.796], [1.276, 8.073, -8.296], [1.273, 4.47, -8.28], [-1.278, 4.461, -8.295], [-1.279, 8.073, -8.297], [3.829, 4.468, -8.294], [-3.832, 8.076, -8.295], [-0.003, 0.184, -8.097], [-0.002, 7.411, -8.085], [-2.556, 7.41, -8.088], [-0.002, 3.801, -8.077], [2.553, 3.801, -8.088], [-2.556, 3.798, -8.085], [-0.002, 6.311, -7.052], [-3.835, 5.431, -7.081], [2.554, 6.31, -7.052], [1.278, 1.817, -7.079], [-1.279, 9.044, -7.081], [-2.556, 6.307, -7.056], [-1.278, 5.432, -7.078], [-0.002, 9.922, -7.058], [-0.0, 2.694, -7.054], [-1.279, 1.818, -7.078], [1.275, 5.435, -7.072], [2.555, 2.695, -7.056], [1.276, 4.523, -5.741], [1.277, 0.906, -5.745], [1.278, 8.134, -5.745], [-1.277, 4.521, -5.744], [3.83, 4.52, -5.744], [-1.278, 8.135, -5.744], [-0.002, 0.008, -5.734], [-0.001, 7.236, -5.731], [0.001, 3.621, -5.731], [-2.555, 7.235, -5.733], [2.553, 3.622, -5.732], [-2.554, 3.621, -5.732], [2.554, 2.709, -4.473], [-1.277, 1.804, -4.473], [0.0, 9.935, -4.473], [1.276, 1.804, -4.474], [-2.555, 6.322, -4.473], [-0.001, 2.709, -4.472], [2.556, 6.322, -4.472], [-1.278, 5.419, -4.472], [-1.278, 9.032, -4.472], [1.278, 5.418, -4.471], [-0.0, 6.322, -4.472], [-3.833, 5.418, -4.474], [1.278, 8.13, -3.194], [1.278, 0.903, -3.194], [3.832, 4.517, -3.194], [-1.278, 4.517, -3.194], [-1.278, 8.13, -3.194], [1.278, 4.517, -3.194], [-2.555, 7.227, -3.194], [2.555, 3.613, -3.194], [0.0, 3.613, -3.194], [0.0, 7.227, -3.194], [-5.11, 7.227, -3.194], [-2.555, 3.613, -3.194], [-2.555, 6.323, -1.916], [2.555, 2.71, -1.916], [0.0, 2.71, -1.916], [0.0, 6.323, -1.916], [0.0, 9.936, -1.916], [2.555, 6.323, -1.916], [-1.278, 9.033, -1.916], [-1.278, 1.807, -1.916], [1.278, 5.42, -1.916], [-3.832, 5.42, -1.916], [1.278, 1.807, -1.916], [-1.278, 5.42, -1.916], [-1.278, 8.13, -0.639], [3.832, 4.517, -0.639], [1.278, 4.517, -0.639], [1.278, 8.13, -0.639], [1.278, 0.903, -0.639], [-1.278, 4.517, -0.639], [-5.11, 7.227, -0.639], [0.0, 3.613, -0.639], [-2.555, 3.613, -0.639], [-2.555, 7.227, -0.639], [2.555, 3.613, -0.639], [0.0, 7.227, -0.639], [0.0, 9.936, 0.639], [0.0, 2.71, 0.639], [2.555, 6.323, 0.639], [-2.555, 6.323, 0.639], [2.555, 2.71, 0.639], [0.0, 6.323, 0.639], [1.278, 1.807, 0.639], [1.278, 5.42, 0.639], [-1.278, 5.42, 0.639], [-1.278, 9.033, 0.639], [-1.278, 1.807, 0.639], [-3.832, 5.42, 0.639], [1.278, 0.903, 1.916], [1.278, 4.517, 1.916], [-1.278, 4.517, 1.916], [-1.278, 8.13, 1.916], [3.832, 4.517, 1.916], [1.278, 8.13, 1.916], [2.555, 3.613, 1.916], [-2.555, 3.613, 1.916], [0.0, 7.227, 1.916], [-5.11, 7.227, 1.916], [0.0, 3.613, 1.916], [-2.555, 7.227, 1.916], [2.555, 2.71, 3.194], [2.555, 6.323, 3.194], [0.0, 6.323, 3.194], [0.0, 9.936, 3.194], [0.0, 2.71, 3.194], [-2.555, 6.323, 3.194], [-1.278, 1.807, 3.194], [-1.278, 5.42, 3.194], [-3.832, 5.42, 3.194], [1.278, 1.807, 3.194], [1.278, 5.42, 3.194], [-1.278, 9.033, 3.194], [-1.276, 8.131, 4.468], [1.278, 8.128, 4.469], [-2.553, 7.227, 4.466], [1.28, 0.903, 4.466], [1.278, 4.516, 4.47], [-0.0, 7.227, 4.468], [0.001, 0.002, 4.468], [-1.276, 4.515, 4.468], [3.833, 4.517, 4.471], [-2.553, 3.614, 4.469], [0.001, 3.612, 4.471], [2.556, 3.614, 4.473], [-2.551, 6.318, 5.743], [-3.83, 5.418, 5.745], [-1.278, 9.035, 5.746], [0.004, 6.319, 5.746], [0.003, 9.935, 5.745], [2.557, 2.709, 5.75], [1.281, 1.805, 5.745], [0.003, 2.706, 5.75], [-1.273, 5.415, 5.746], [2.559, 6.321, 5.75], [1.283, 5.414, 5.751], [-1.274, 1.803, 5.753], [-2.55, 7.233, 6.997], [0.0, 7.233, 7.002], [-2.547, 3.615, 7.013], [0.003, 0.009, 7.004], [0.005, 3.613, 7.022], [-1.275, 8.133, 7.012], [1.282, 0.904, 7.01], [1.281, 8.13, 7.021], [2.558, 3.611, 7.037], [-1.272, 4.514, 7.018], [1.281, 4.514, 7.024], [3.837, 4.516, 7.031], [1.281, 5.42, 8.33], [-3.828, 5.435, 8.326], [-1.272, 5.42, 8.339], [-2.547, 6.298, 8.31], [1.292, 1.814, 8.331], [-1.282, 9.046, 8.343], [0.007, 6.308, 8.317], [0.001, 9.924, 8.322], [2.558, 6.301, 8.332], [2.561, 2.699, 8.33], [3.84, 5.415, 8.35], [0.007, 2.691, 8.331], [-0.005, 7.399, 9.35], [-2.536, 7.38, 9.351], [-2.545, 3.775, 9.382], [0.024, 0.168, 9.37], [-0.024, 3.743, 9.454], [1.263, 4.492, 9.535], [-3.805, 8.049, 9.535], [-1.268, 8.064, 9.55], [-1.291, 4.475, 9.562], [2.544, 3.661, 9.579], [1.277, 8.09, 9.572], [3.863, 4.474, 9.605], [-0.931, 2.096, 11.548], [1.72, 2.692, 11.659], [-3.607, 5.305, 11.783], [1.548, 5.539, 11.804], [-1.822, 6.909, 12.776], [-0.374, 10.427, 12.719], [-1.123, 3.253, 13.918], [-2.377, 9.164, 14.07], [0.062, 5.628, 14.084], [1.384, 7.929, 14.203], [-4.366, 7.775, 15.167], [2.029, 4.216, 15.203], [-1.126, 5.976, 16.445], [-3.75, 5.582, 16.559], [-1.166, 1.959, 16.392], [-1.279, 8.785, 16.546], [0.742, 3.331, 17.595], [2.062, 6.905, 17.705], [-3.682, 6.87, 18.884], [-2.484, 9.217, 18.901], [0.111, 5.554, 18.809], [3.898, 4.311, 18.908], [-1.716, 4.18, 20.212], [-0.402, 7.826, 20.095]]}}], "notes_on_the_results": {"notes": ["the search could add or remove atoms at the chemical potentials given, as if from a reservoir, and the interface energy includes what that gained; had the two crystals been their only source, with pure elements left over, the same cells would give 3.77 J/m², or less if those elements reacted in turn"]}, "run_times": ["structure search with the learned potential PET-MAD (213 atoms): 1,309 s on 16 vCPUs (AMD EPYC).", "r²SCAN relaxation in our DFT code (213 atoms): 741 s on 16 vCPUs (Intel Xeon).", "r²SCAN single point in our DFT code (213 atoms): 752 s on 16 vCPUs (Intel Xeon)."]}